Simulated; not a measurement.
{"formula": "CaSiO3", "space_group": "C2/m", "property": "electric field gradients and quadrupole couplings", "method": {"name": "r²SCAN", "program": "dft", "known_error": "In our tests on 74 crystals, 83 quadrupole couplings of various elements lay typically 10% from the measured ones, and within 25% four times in five, though small ones can be far off."}, "notes": ["The gradients are for atoms at rest. Vzz is the tensor's principal value of largest size. A coupling is the size of eQVzz/h, for the isotope's tabulated quadrupole moment Q (Stone, IAEA, INDC(NDS)-0833, 2021). A site's number counts its element's sites in the structure's order.", "The remaining notes are on the crystal's structure and ground state.", "The gap in r²SCAN is typically 20 to 30% too narrow, by our tests."], "caution": "Some of these results are doubtful; see the notes after them.", "structure": {"cell": {"a": 10.555, "b": 8.071, "c": 8.883, "beta": 106.05}, "sites": [["Ca", "4g", 0, 0.2379, 0], ["Ca", "4i", 0.1684, 0, 0.3292], ["Ca", "4i", 0.4639, 0, 0.6546], ["Si", "4i", 0.2645, 0, 0.9749], ["Si", "8j", 0.1289, 0.181, 0.6888], ["O", "4i", 0.1447, 0, 0.0526], ["O", "4i", 0.1379, 0, 0.5984], ["O", "4i", 0.4105, 0, 0.0892], ["O", "8j", 0.0062, 0.1985, 0.2626], ["O", "8j", 0.1466, 0.3355, 0.5854], ["O", "8j", 0.2456, 0.3398, 0.1488]], "relaxed_in": "r²SCAN", "starting_structure": "a calculated one from the Open Quantum Materials Database"}, "values": {"sites": {"Ca1": {"Vzz_1e21_V_per_m2": 3.77, "asymmetry": 0.53, "isotope": "43Ca", "quadrupole_coupling_size_MHz": 3.72, "highest_NQR_line_MHz": 0.774}, "Ca2": {"Vzz_1e21_V_per_m2": -3.9, "asymmetry": 0.89, "isotope": "43Ca", "quadrupole_coupling_size_MHz": 3.85, "highest_NQR_line_MHz": 0.754}, "Ca3": {"Vzz_1e21_V_per_m2": 5.26, "asymmetry": 0.26, "isotope": "43Ca", "quadrupole_coupling_size_MHz": 5.19, "highest_NQR_line_MHz": 1.1}, "Si1": {"Vzz_1e21_V_per_m2": 4.19, "asymmetry": 0.98}, "Si2": {"Vzz_1e21_V_per_m2": 3.84, "asymmetry": 0.65}, "O1": {"Vzz_1e21_V_per_m2": 4.6, "asymmetry": 0.02, "Vzz_axis": "towards a neighbouring Si", "isotope": "17O", "quadrupole_coupling_size_MHz": 2.85, "highest_NQR_line_MHz": 0.853}, "O2": {"Vzz_1e21_V_per_m2": 6.88, "asymmetry": 0.86, "Vzz_axis": "along b", "isotope": "17O", "quadrupole_coupling_size_MHz": 4.26, "highest_NQR_line_MHz": 1.15}, "O3": {"Vzz_1e21_V_per_m2": 4.59, "asymmetry": 0.35, "Vzz_axis": "towards a neighbouring Si", "isotope": "17O", "quadrupole_coupling_size_MHz": 2.84, "highest_NQR_line_MHz": 0.832}, "O4": {"Vzz_1e21_V_per_m2": 4.65, "asymmetry": 0.22, "Vzz_axis": "towards a neighbouring Si", "isotope": "17O", "quadrupole_coupling_size_MHz": 2.88, "highest_NQR_line_MHz": 0.855}, "O5": {"Vzz_1e21_V_per_m2": 4.52, "asymmetry": 0.17, "Vzz_axis": "towards a neighbouring Si", "isotope": "17O", "quadrupole_coupling_size_MHz": 2.8, "highest_NQR_line_MHz": 0.835}, "O6": {"Vzz_1e21_V_per_m2": 7.05, "asymmetry": 0.74, "Vzz_axis": "at 28° to its shortest bond (to Si)", "isotope": "17O", "quadrupole_coupling_size_MHz": 4.37, "highest_NQR_line_MHz": 1.21}}}, "ground_state": {"method": "r²SCAN", "program": "dft", "energy_above_hull_meV_per_atom": 32, "magnetic_order": "none"}, "notes_on_the_results": {"notes": ["By Löwdin's projections, O2's p orbital along the axis of Vzz holds 1.60 electrons, and the two across it 1.78 each on average; O4's p orbital along the axis of Vzz holds 1.64 electrons, and the two across it 1.75 each on average; O6's p orbital along the axis of Vzz holds 1.60 electrons, and the two across it 1.78 each on average. These counts move charge from anions to cations, so they compare only between sites with like neighbours, and to about 0.03 electron. In our tests an imbalance of under 0.2 electron followed the gradient poorly.", "Where the asymmetry is near 1, Vzz's sign and axis say little.", "The remaining notes are on the crystal's structure and ground state.", "The crystal lies 32 meV per atom above another structure of this formula, a measured one (COD 9005777) in space group P-1."]}, "run_times": {"this_property": ["r²SCAN single point with electric field gradients (30 atoms, 147 k-points): 20 s on 16 vCPUs (Intel Xeon).", "r²SCAN single point (30 atoms, 147 k-points): 22 s on 16 vCPUs (Intel Xeon).", "Together these used 11 vCPU-minutes."]}}